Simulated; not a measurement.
{"film": "Rh", "face": "Rh(100)", "precursor": "Rh(CH2CHCHCH2)Cp", "co_reactants": ["H2O"], "abbreviations": {"CpH": "cyclopentadiene, C5H6", "Cp": "cyclopentadienyl, C5H5"}, "about": "A calculated cycle of thermal atomic layer deposition (ALD), in growth on one face of the film itself, so it says nothing of nucleation on another material. Its values are calculated, and use a measurement only where they say so. The precursor and the process may never have been tried, and volatility wasn't calculated. * marks an adsorbed species, (g) a gas and (s) a solid. Formulas show which atoms are joined, and no multiple bonds.", "caveat": "In rev-vdW-DF2's tests of this slab with Cl, CO and an adatom, a finer k-mesh than the energies' moved an energy of adsorption by up to 0.01 eV (0.6%), a wider cell (where the site was the same) by 0.007 eV (0.4%), and more held layers by 0.02 eV (1.1%), where the percentages are of those energies' mean size.", "series": ["Thermal ALD on Rh(100) with H2O, in which the metal's precursor changes", "Thermal ALD on Rh(100) from Rh(CH2CHCHCH2)Cp, in which the co-reactant changes", "Thermal ALD from Rh(CH2CHCHCH2)Cp and H2O, in which the film or its face changes"], "conditions": "Rh(CH2CHCHCH2)Cp at 10 Pa for 2 s, then H2O at 100 Pa for 10 s, each followed by 5 s in vacuum.", "method": {"slab": "The slab was cut from the crystal at rev-vdW-DF2's lattice (a = 3.811 Å), and is 7.6 Å thick, with its lowest 60% of atoms held. In rev-vdW-DF2 its surface energy is 14% above that of the lowest face that was tried, (111).", "dft": "Plane-wave PAW DFT in our DFT code. Each adsorbed fragment and each step was calculated alone on a slab about 11 to 14 Å wide. Learned potentials proposed poses and paths, and rev-vdW-DF2 gave the structures and the adsorbates' harmonic vibrations. r²SCAN+rVV10, optB88-vdW and RPBE are single points on those. optB88-vdW is close kin to rev-vdW-DF2, so their agreement shows little. RPBE has no dispersion, and can leave a molecule unbound on those structures, which acts as a false barrier to its landing, so its kinetics means little for bulky precursors.", "network": "The steps were listed by rule: the loss of each ligand, the scissions of small fragments, chosen transfers of H and of ligands, and the ways to volatile products. A step outside that list may be faster. A metal complex or silane that any of our cycles doses is taken only in the pose in which it lands, even where a step makes it on the face. Some have a form that is lower by 0.2 to about 2 eV, so such a step can be far too slow. A larger ligand breaks down only by the one or two routes that a rough search with the learned potential PET-MAD found easiest, and takes H in one order. That choice matters: for one Ru precursor, adding other cycles' carbon fragments cut the growth 7 to 600 times, and the precursor's own deposition thousands of times.", "rates": "Harmonic transition-state theory, on the adsorbates' own modes less a saddle's lowest, with those under 50 cm⁻¹ raised to that, and ideal gases with their full entropy. There's no tunnelling, and equivalent paths count once. Diffusion and a molecule's landing in its adsorbed state are assumed to have no barrier. An atom joins or leaves a solid, with no barrier, as a bare adatom. On a flat face a lone one usually lies well above the solid, so the last ligand may leave more easily at a real step or island. A metal atom can also do so with one of the face's O, as at a kink, and in a further run with one halogen. Either can give etching, which may or may not be real. Where DFT's layers of a compound film's own elements, or of Al or Zn, gather into islands, atoms also pass straight between those and the solids, which can speed etching as well as growth, though a step's values are a lone adatom's. Other atoms first have to leave theirs.", "simulation": "Our own mean-field rate equations, with 15 sites a nm² and nothing fitted to measurements, ran from the clean face for up to 100 cycles. Residues can go on building up for thousands, so even a growth that isn't marked as still changing may later fall, or stop. By-products never return, one with a metal, Si or B but no C or H leaves no faster than its vapour pressure in that functional allows (where it isn't also a reactant, and the calculated solids and 100 Pa of O2 can make it up; RPBE's is often many powers of ten above the others', and can give false etching), and the face keeps its structure. In a cycle, residues stay on top and block the face, and a solid that their chemical potentials favour is only noted. The precursor was also run by itself, on the steps that all its cycles on this face share, and once more with its metal's carbides, nitrides, oxides and phosphides free to grow and one atomic layer of the film within reach. Any carbon of its own can also become graphite, with no barrier, in a third such run, and in no other. In those three its own O, and its N except on a nitride, are crowded as its other fragments are. No other solid has a surface of its own, so the model can miss the growth of an oxide that ends a real window. The cycles ended sooner only where they repeated exactly, or were very slow to integrate. Any others are marked as still changing if their deposit varied by over 5% plus 0.005 atoms a nm² in the last 30, unless they swing. A swing's mean can depend on the time steps. Bare foreign adatoms that are under 1e-20 a site name no solid, unless the face also holds islands of them, or bare carbon chains.", "crowding": "A fragment's binding weakens as in DFT's layers of it, or of one with the same two or more atoms other than H, and steeply beyond the densest, which a small cell can make too sharp for a large ligand. Any other, and NH3, is raised by the layer's spreading pressure times its van der Waals footprint, and if it's volatile by at most its binding. Any attraction in DFT's layers is left out, unless single atoms gather into islands. A gas with a calculated vapour pressure counts as volatile above 1e-4 Pa, a sharp switch that can itself start or stop the growth. Only this cycle's own layers lend their curves, so another cycle on this face may crowd the same fragment differently. A molecule that may lie on top of the layer takes almost no room, so one that evaporates slowly can pile up past a layer. A metal complex's saddle is raised as its reactants are, and any other by the mean of its two sides. There are no hydrogen bonds between unlike species, so NH3 and H2O are hindered too much. In 5678 of our rev-vdW-DF2 calculations of a fragment or a saddle in a layer of another, made after this rule was chosen, the mean rise was 0.52 eV, and 0.80 eV by this rule, whose mean error was 0.50 eV (77% of the rises' mean size). 40% of those layers were of O, CO, Cl or F, and 75% on pure metals. A full layer can jam, since a step's products need their whole size in it, which can give a false lack of growth. Growth can be very sensitive to those sizes: making one residue 7% smaller cut one cycle's a hundredfold, and giving fragments that differ only in H their own sizes, in place of one, moved some onsets by over 200 K, in several functionals alike. The model also assumes that H crowds only H, that bare metal atoms crowd only each other, that a co-reactant's own O, N, halogen, Si, B, Al or Zn species crowd only each other (but for O beside a halide or oxide precursor), and that all the rest crowd each other. In DFT's layers those groups do crowd each other. The assumption stands in for a real layer's defects and for reactions on top of it, so the groups' amounts can add up to more than a real face holds. One further run has a single group. Where a layer was calculated in two cells, and its lone fragment binds more strongly in the wider one than in the narrower, that gain is left out, as is any smaller repulsion."}, "checks_against_measurements": ["This model missed our pass mark against published processes (70% of each outcome right, and temperatures within 50 K, better than guessing their median and 75% in order). So did an earlier version, whose cases guided its changes. It ran at its own doses, on flat faces, and is fitted to no case, but wasn't built blind to any. Growth counted, self-limited or not, at any temperature that the paper tried, unless one foreign solid stayed favoured. The figures are rev-vdW-DF2's. Its new cases are too few for a pass. Of 6 processes that grew the metal, it grew it in 3, but all of those are just old cases with one more dose. In 6 that grew an oxide or a nitride, it grew no metal, but nothing else either. For 7 precursors, its temperatures of decomposition were a mean 219 K from the published ones (42% of the absolute temperature; +162 K with its sign), or 120 K (23%; +40 K) if their carbon can become graphite, against 85 K for guessing their median. Many of the published ones are only upper bounds, and one is disputed. On the old cases, which are no test of the changes, it grew the metal in 19 of the 24 that did (RPBE in 4, and rev-vdW-DF2 in 2 if every adsorbate crowds every other), and wrongly in 3 of the 11 that didn't. It was off by 78 K (16%; +58 K) in 18 lowest reported temperatures of growth, against 47 K for guessing, and by 267 K (50%; +255 K) in 8 of decomposition, or 126 K (24%; +37 K) with graphite, against 86 K. Temperatures outside 50 to 650 °C count as those ends, and without graphite 9 of the 15 precursors didn't decompose below 650 °C. Most of the processes that grew the metal burn the ligands of Ru, Rh or Ir, and none confirms the model's growth from a chloride, or of a silicide or an aluminide.", "The model also missed our pass mark on published processes for Co, Cu, Ni, Pt, W and four nitrides, with no silicide or aluminide among them. They were listed beforehand, but the model was then changed after runs on closely related cycles, and a few weren't calculated. In rev-vdW-DF2 it grew the metal in 13 of 15 that did (7 if every adsorbate crowds every other, and 4 in RPBE), though two of those were only a Cu precursor's own decomposition. The count stayed at 13 until more of nitrogen's steps were added, which made it 14, but that came after these results had been seen, so the gain is no test. It grew the metal in just 2 of 12 more that had been set aside as poorer tests. It grew a conducting nitride in 2 of 10 that did, and only from 450 °C. Of 28 that gave an oxide, another nitride or nothing, it wrongly grew the conductor in 11 (4 with that crowding), and nothing in 14. With O₂ or O₃ as the only co-reactant, all 12 processes of Co, Cu, Ni and W really gave oxides, but it gave the metal in 7. It was off by a mean 122 K (23% of the absolute temperature; +89 K with its sign) in 11 lowest reported temperatures of growth, most of all on the nitrides, against 79 K for guessing their median. In 11 temperatures of decomposition, many only bounds and none on Cu or Ni, it was off by 264 K (51%; +264 K), or 135 K (26%; +84 K) with graphite, against 66 K. Those figures count as 650 °C the 2 that didn't grow below that, and the 7 that didn't decompose (1 with graphite).", "Against the tabulated enthalpies of 26 whole reactions of 12 precursors (halides, carbonyls and RuO₄), for each molecule of precursor, the mean absolute error was 1.57 eV (47% of the mean size) in rev-vdW-DF2, 1.59 (47%) in r²SCAN+rVV10, 1.94 (57%) in optB88-vdW and 1.76 (52%) in RPBE. Every one was too far uphill in every method, so the methods' spread doesn't show this error. VASP repeated three of them in all but RPBE, and was a further 0.05 to 0.36 eV uphill (2% to 13% of the error). In rev-vdW-DF2, 93 differences between them of over 0.3 eV (5.1 on average) were 15% off, and 95% had the right sign. So rev-vdW-DF2 missed our pass mark (0.5 eV and 15%). For 3 that burn two precursors' ligands, the mean absolute error was 5.53 eV (8.9% of the mean size) in rev-vdW-DF2, 4.46 (7.1%) in r²SCAN+rVV10, 5.67 (9.1%) in optB88-vdW and 4.88 (7.8%) in RPBE. So rev-vdW-DF2 missed our pass mark (the same).", "Against 15 barriers of small molecules on Ru, Rh, Ir and NiAl, derived from measurements (three are those of functionals that match molecular beams, one of them RPBE), the mean absolute error was 0.41 eV (46% of the mean size) in rev-vdW-DF2, 0.50 (55%) in r²SCAN+rVV10, 0.35 (39%) in optB88-vdW and 0.16 (18%) in RPBE. On average rev-vdW-DF2 put the 7 from the gas 0.56 eV (77%) too low, the 5 splittings on the surface 0.29 eV (31%) too low and the 3 recombinations 0.28 eV (22%) too high. In rev-vdW-DF2, 29 differences between them of over 0.2 eV (0.87 on average) were 58% off, and 86% had the right sign. So rev-vdW-DF2 missed our pass mark (0.2 eV and 25%, with differences under 50% off and 85% right in sign). RPBE met it. Trends between faces are barely tested. No measured case had a halogen, a precursor or a large ligand, or was on Mo or a silicide.", "Against 9 binding energies of H, O and small molecules on Ru, Rh and Ir, derived from measurements, the mean absolute error was 0.33 eV (29% of the mean size) in rev-vdW-DF2, 0.49 (43%) in r²SCAN+rVV10, 0.33 (29%) in optB88-vdW and 0.29 (25%) in RPBE. In rev-vdW-DF2, all of them were too strong. RPBE's error is mostly that of NH₃ and two alkanes, which it binds too weakly or not at all. In rev-vdW-DF2, 7 differences between them of over 0.2 eV (0.61 on average) were 25% off, and 100% had the right sign. So rev-vdW-DF2 missed our pass mark (0.2 eV and 25%, with differences under 50% off and 85% right in sign). Trends between faces are barely tested. No measured case had a halogen, a precursor or a large ligand, or was on Mo or a compound."], "this_network": {"fragments": 84, "steps": {"with a saddle": 118, "with no saddle on their lowest proposed path": 1, "with an estimated top": 1}, "layers": 13}, "how_steps_are_given": "Each functional's list is the reaction energy and the barrier (electronic, in eV), and log10 of the rate constant per second at 200, 300 and 400 °C. All are for the bare face, and count from reactants that lie apart, so crowding changes them. A rate is the constant times each reactant's coverage, and a landing's is for one site at its dose's pressure. The bonds and the prefactor are rev-vdW-DF2's, and the prefactor goes with the electronic barrier at 300 °C. The lists of fastest steps rank only scissions, chosen transfers and desorption, and not additions or most other reverse steps, which may be faster.", "cycle": {"simulation": "rev-vdW-DF2's at 325 °C", "outcome": "self-limited growth", "its last cycle's balance for each Rh atom, to two figures, without traces but with side reactions, which an endless supply of gas can make huge": "Rh(CH2CHCHCH2)Cp(g) + 15 H2O(g) → Rh(s) + 0.26 CH2CHCHCH2(g) + 7.4 CO2(g) + 0.55 CO(g) + 20 H2(g)", "route": "One closed route along that cycle's net flows, for one unit of Rh. Others run beside it, so its net reaction needn't be the balance.", "net": {"reaction": "Rh(CH2CHCHCH2)Cp(g) + 18 H2O(g) → Rh(s) + 9 CO2(g) + 47/2 H2(g)", "electronic energy, and free energy at 200, 300 and 400 °C with each gas at 1 bar, in eV": {"rev-vdW-DF2": [6.95, -3.85, -5.25, -6.72], "r²SCAN+rVV10": [8.8, -2.0, -3.4, -4.87], "optB88-vdW": [5.95, -4.85, -6.26, -7.72], "RPBE": [6.39, -4.41, -5.81, -7.28]}, "agreement": "The functionals agree on the sign at 300 °C, where they differ by up to 2.86 eV, or 55% of its mean size.", "by_other_methods": {"about": "Enthalpy at 298 K, partly from measurement. The gases and the solid's free atoms are in each method, in Gaussians, with rev-vdW-DF2's vibrations. The atoms condense by their elements' measured enthalpies of sublimation (CRC Handbook, 2000), and a compound forms from its elements in rev-vdW-DF2. It has no spin–orbit coupling, whose lowering of a heavy atom would put deposition further downhill. No rate or simulation uses it. Against the tabulated enthalpies of 12 reductions of gaseous halides and oxides by H₂, the mean absolute error was 0.46 eV (20% of the mean size) in ωB97M-V, 0.55 (23%) in ωB97M(2) and 0.35 (15%) in CCSD(T). So ωB97M-V missed our pass mark (0.5 eV and 15%). On the 26 reactions by which the slabs' methods were checked, the mean absolute error was 0.72 eV (21% of the mean size) in ωB97M-V, 0.85 (25%) in ωB97M(2) and 0.32 (9.4%) in CCSD(T). On the 3 that burn ligands, the mean absolute error was 1.68 eV (2.7% of the mean size) in ωB97M-V, 1.68 (2.7%) in ωB97M(2) and 0.32 (2.1%) in CCSD(T) (on the 1 that gave a value). No scored case had Rh or Ir.", "enthalpy_at_25_°C_eV": {"CCSD(T)": 6.37, "ωB97M-V": 5.92, "ωB97M(2)": 5.9}}}, "doses": [{"dose": "Rh(CH2CHCHCH2)Cp", "sum": "Rh(CH2CHCHCH2)Cp(g) + 4 O* → Rh(s) + CCHCHCHC* + 4 H2O(g) + 4 C*", "steps": [{"step": "Rh(CH2CHCHCH2)Cp(g) → Rh(CH2CHCHCH2)(Cp)*", "rev-vdW-DF2": [-3.98, 0.0, 3.7, 3.7, 3.7], "r²SCAN+rVV10": [-4.63, 0.0, 3.7, 3.7, 3.7], "optB88-vdW": [-3.82, 0.0, 3.7, 3.7, 3.7], "RPBE": [-1.25, 0.0, 3.7, 3.7, 3.7]}, {"step": "Rh(CH2CHCHCH2)(Cp)* → Rh(cyclo[CCHCHCHCH])(CH2CHCHCH2)* + H*", "rev-vdW-DF2": [-0.65, 0.47, 8.6, 9.3, 9.9], "r²SCAN+rVV10": [-0.67, 0.42, 9.1, 9.8, 10.2], "optB88-vdW": [-0.7, 0.51, 8.1, 8.9, 9.5], "RPBE": [-0.8, 0.52, 8.1, 8.9, 9.5], "bonds_at_the_saddle": "C–H 1.54 Å", "log10_prefactor": 13.5}, {"step": "Rh(cyclo[CCHCHCHCH])(CH2CHCHCH2)* → Rh(CH2CHCHCH2)* + cyclo[CCHCHCHCH]*", "rev-vdW-DF2": [0.72, 0.82, 3.9, 5.4, 6.5], "r²SCAN+rVV10": [0.73, 0.81, 4.0, 5.5, 6.5], "optB88-vdW": [0.68, 0.83, 3.8, 5.3, 6.4], "RPBE": [0.62, 0.79, 4.2, 5.7, 6.7], "bonds_at_the_saddle": "Rh–C 2.96 Å", "log10_prefactor": 12.6}, {"step": "Rh(CH2CHCHCH2)* → Rh(CH2CHCHCH)* + H*", "rev-vdW-DF2": [-0.05, 0.46, 9.4, 10.1, 10.5], "r²SCAN+rVV10": [-0.14, 0.42, 9.9, 10.4, 10.8], "optB88-vdW": [0.05, 0.55, 8.5, 9.3, 9.8], "RPBE": [0.14, 0.6, 8.0, 8.8, 9.5], "bonds_at_the_saddle": "C–H 1.63 Å", "log10_prefactor": 14.1}, {"step": "cyclo[CCHCHCHCH]* → cyclo[CCCHCHCH]* + H*", "rev-vdW-DF2": [0.1, 0.6, 7.9, 8.9, 9.5], "r²SCAN+rVV10": [0.03, 0.58, 8.0, 9.0, 9.6], "optB88-vdW": [0.14, 0.66, 7.3, 8.3, 9.1], "RPBE": [0.1, 0.61, 7.8, 8.7, 9.4], "bonds_at_the_saddle": "C–H 1.64 Å", "log10_prefactor": 14.1}, {"step": "Rh(CH2CHCHCH)* → Rh* + CH2CHCHCH*", "rev-vdW-DF2": [-0.07, 0.3, 9.1, 9.7, 10.1], "r²SCAN+rVV10": [-0.06, 0.28, 9.3, 9.9, 10.2], "optB88-vdW": [-0.11, 0.3, 9.2, 9.7, 10.1], "RPBE": [-0.01, 0.44, 7.7, 8.5, 9.1], "bonds_at_the_saddle": "Rh–C 3.21 Å", "log10_prefactor": 12.4}, {"step": "cyclo[CCCHCHCH]* → CCHCHCHC*", "rev-vdW-DF2": [-0.73, 0.91, 4.8, 6.5, 7.7], "r²SCAN+rVV10": [-0.91, 0.99, 4.0, 5.8, 7.1], "optB88-vdW": [-0.63, 0.83, 5.7, 7.2, 8.3], "RPBE": [-0.59, 0.69, 7.2, 8.4, 9.3], "bonds_at_the_saddle": "C–C 2.07 Å", "log10_prefactor": 14.5}, {"step": "CH2CHCHCH* → CH2CHCCH* + H*", "rev-vdW-DF2": [-0.34, 0.28, 11.5, 11.7, 12.0], "r²SCAN+rVV10": [-0.44, 0.25, 11.8, 12.0, 12.2], "optB88-vdW": [-0.25, 0.38, 10.4, 10.9, 11.2], "RPBE": [-0.21, 0.38, 10.4, 10.8, 11.2], "bonds_at_the_saddle": "C–H 1.54 Å", "log10_prefactor": 14.2}, {"step": "CH2CHCCH* → CHCHCCH* + H*", "rev-vdW-DF2": [-0.12, 0.36, 10.2, 10.7, 11.1], "r²SCAN+rVV10": [-0.18, 0.34, 10.4, 10.9, 11.2], "optB88-vdW": [-0.07, 0.43, 9.5, 10.2, 10.6], "RPBE": [-0.03, 0.44, 9.4, 10.1, 10.5], "bonds_at_the_saddle": "C–H 1.62 Å", "log10_prefactor": 13.9}, {"step": "CHCHCCH* → CHCCHC* + H*", "rev-vdW-DF2": [0.1, 0.7, 6.9, 8.0, 8.8], "r²SCAN+rVV10": [0.03, 0.67, 7.2, 8.3, 9.1], "optB88-vdW": [0.21, 0.79, 6.0, 7.3, 8.2], "RPBE": [0.15, 0.74, 6.5, 7.7, 8.5], "bonds_at_the_saddle": "C–H 1.58 Å", "log10_prefactor": 14.2}, {"step": "Rh* → Rh(s)", "reaction_energy_eV": {"rev-vdW-DF2": -0.83, "r²SCAN+rVV10": -0.84, "optB88-vdW": -0.76, "RPBE": -0.67}}, {"step": "CHCCHC* → CHCCH* + C*", "times": "2", "rev-vdW-DF2": [-0.34, 0.83, 4.8, 6.3, 7.3], "r²SCAN+rVV10": [-0.46, 0.79, 5.1, 6.6, 7.6], "optB88-vdW": [-0.3, 0.9, 4.0, 5.6, 6.8], "RPBE": [-0.29, 0.9, 4.0, 5.6, 6.8], "bonds_at_the_saddle": "C–C 1.89 Å", "log10_prefactor": 13.5}, {"step": "CHCCH* → CHC* + CH*", "times": "2", "rev-vdW-DF2": [-0.73, 0.86, 4.3, 5.8, 6.9], "r²SCAN+rVV10": [-0.85, 0.86, 4.3, 5.8, 6.9], "optB88-vdW": [-0.63, 0.95, 3.4, 5.1, 6.3], "RPBE": [-0.68, 0.93, 3.6, 5.2, 6.4], "bonds_at_the_saddle": "C–C 1.79 Å", "log10_prefactor": 13.4}, {"step": "2 CHC* → CHCCHC*", "rev-vdW-DF2": [0.22, 1.16, 0.3, 2.4, 4.0], "r²SCAN+rVV10": [0.35, 1.26, -0.8, 1.6, 3.2], "optB88-vdW": [0.22, 1.21, -0.2, 2.0, 3.6], "RPBE": [0.23, 1.19, 0.0, 2.2, 3.8], "bonds_at_the_saddle": "C–C 1.91 Å", "log10_prefactor": 12.6}, {"step": "CH* → C* + H*", "times": "2", "rev-vdW-DF2": [-0.2, 0.64, 7.6, 8.6, 9.3], "r²SCAN+rVV10": [-0.31, 0.61, 8.0, 9.0, 9.6], "optB88-vdW": [-0.14, 0.74, 6.7, 7.8, 8.7], "RPBE": [-0.11, 0.73, 6.7, 7.9, 8.7], "bonds_at_the_saddle": "C–H 1.39 Å", "log10_prefactor": 14.3}, {"step": "H* + O* → OH*", "times": "8", "rev-vdW-DF2": [-0.03, 0.83, 4.2, 5.7, 6.7], "r²SCAN+rVV10": [0.03, 0.97, 2.7, 4.4, 5.6], "optB88-vdW": [-0.06, 0.85, 3.9, 5.5, 6.5], "RPBE": [-0.17, 0.78, 4.7, 6.1, 7.1], "bonds_at_the_saddle": "O–H 1.44 Å", "log10_prefactor": 13.0}, {"step": "2 OH* → H2O* + O*", "times": "4", "rev-vdW-DF2": [0.34, 0.34, 9.6, 10.1, 10.4], "r²SCAN+rVV10": [0.41, 0.41, 8.8, 9.4, 9.9], "optB88-vdW": [0.37, 0.37, 9.5, 10.0, 10.3], "RPBE": [0.29, 0.29, 9.6, 10.1, 10.4], "bonds_at_the_saddle": "O–H 1.03 Å, H–O 1.56 Å", "log10_prefactor": 13.1}, {"step": "H2O* → H2O(g)", "times": "4", "rev-vdW-DF2": [0.52, 0.52, 9.7, 10.5, 11.0], "r²SCAN+rVV10": [0.65, 0.65, 8.3, 9.3, 10.0], "optB88-vdW": [0.53, 0.53, 9.6, 10.4, 10.9], "RPBE": [0.12, 0.12, 13.0, 13.1, 13.1], "log10_prefactor": 15.0}]}, {"dose": "H2O", "sum": "CCHCHCHC* + 22 H2O(g) + 4 C* → 9 CO2(g) + 47/2 H2(g) + 4 O*", "steps": [{"step": "CCHCHCHC* → CHCHCHC* + C*", "rev-vdW-DF2": [-0.36, 1.26, 0.3, 2.6, 4.2], "r²SCAN+rVV10": [-0.42, 1.39, -1.1, 1.4, 3.2], "optB88-vdW": [-0.25, 1.26, 0.4, 2.6, 4.2], "RPBE": [-0.29, 1.15, 1.5, 3.5, 5.0], "bonds_at_the_saddle": "C–C 2.04 Å", "log10_prefactor": 13.7}, {"step": "CHCHCHC* → CCHCHC* + H*", "rev-vdW-DF2": [-0.41, 0.32, 11.2, 11.6, 12.0], "r²SCAN+rVV10": [-0.52, 0.28, 11.6, 12.0, 12.2], "optB88-vdW": [-0.32, 0.41, 10.3, 10.8, 11.3], "RPBE": [-0.34, 0.38, 10.6, 11.1, 11.5], "bonds_at_the_saddle": "C–H 1.48 Å", "log10_prefactor": 14.4}, {"step": "CCHCHC* → CHCHC* + C*", "rev-vdW-DF2": [0.09, 1.32, -0.6, 1.8, 3.5], "r²SCAN+rVV10": [-0.02, 1.3, -0.4, 1.9, 3.6], "optB88-vdW": [0.11, 1.35, -0.9, 1.6, 3.3], "RPBE": [0.13, 1.38, -1.2, 1.3, 3.0], "bonds_at_the_saddle": "C–C 1.78 Å", "log10_prefactor": 13.4}, {"step": "CHCHC* → C2H2* + C*", "rev-vdW-DF2": [-1.18, 0.28, 10.6, 11.0, 11.3], "r²SCAN+rVV10": [-1.29, 0.26, 10.9, 11.2, 11.5], "optB88-vdW": [-1.09, 0.41, 9.1, 9.8, 10.3], "RPBE": [-1.07, 0.4, 9.3, 10.0, 10.4], "bonds_at_the_saddle": "C–C 1.74 Å", "log10_prefactor": 13.5}, {"step": "C2H2* → CHC* + H*", "rev-vdW-DF2": [0.09, 0.79, 6.3, 7.5, 8.4], "r²SCAN+rVV10": [-0.01, 0.75, 6.7, 7.9, 8.7], "optB88-vdW": [0.17, 0.86, 5.4, 6.9, 7.9], "RPBE": [0.16, 0.84, 5.7, 7.1, 8.1], "bonds_at_the_saddle": "C–H 1.54 Å", "log10_prefactor": 14.5}, {"step": "H2O(g) → H2O*", "times": "22", "rev-vdW-DF2": [-0.52, 0.0, 5.3, 5.2, 5.2], "r²SCAN+rVV10": [-0.65, 0.0, 5.3, 5.2, 5.2], "optB88-vdW": [-0.53, 0.0, 5.3, 5.2, 5.2], "RPBE": [-0.12, 0.0, 4.3, 4.3, 4.4]}, {"step": "CHC* → CH* + C*", "rev-vdW-DF2": [-0.84, 1.13, 1.2, 3.2, 4.6], "r²SCAN+rVV10": [-0.97, 1.11, 1.4, 3.4, 4.8], "optB88-vdW": [-0.72, 1.21, 0.3, 2.5, 4.0], "RPBE": [-0.74, 1.21, 0.4, 2.5, 4.1], "bonds_at_the_saddle": "C–C 1.92 Å", "log10_prefactor": 13.1}, {"step": "CH* → C* + H*", "values": "as above"}, {"step": "2 H* → H2*, with no saddle by assumption", "times": "47/2", "note": "Many starts of H2* fell apart as they relaxed on the learned potential PET-MAD, so the simulation lets it split and rejoin with no saddle, beside any path that has one. DFT didn't test that.", "reaction_energy_eV": {"rev-vdW-DF2": 0.99, "r²SCAN+rVV10": 1.2, "optB88-vdW": 0.89, "RPBE": 0.8}}, {"step": "H2* → H2(g)", "times": "47/2", "rev-vdW-DF2": [0.05, 0.05, 11.3, 11.2, 11.2], "r²SCAN+rVV10": [0.08, 0.08, 11.0, 11.0, 11.0], "optB88-vdW": [0.07, 0.07, 11.1, 11.1, 11.1], "RPBE": [-0.05, 0.0, 12.4, 12.1, 11.9], "log10_prefactor": 11.7}, {"step": "CO2* → CO2(g)", "times": "9", "rev-vdW-DF2": [0.43, 0.43, 11.8, 12.6, 13.1], "r²SCAN+rVV10": [0.75, 0.75, 8.4, 9.8, 10.7], "optB88-vdW": [0.4, 0.4, 12.2, 12.9, 13.1], "RPBE": [-0.47, 0.0, 13.0, 13.1, 13.1], "log10_prefactor": 16.4}, {"step": "H2O* + O* → 2 OH*", "times": "22", "rev-vdW-DF2": [-0.34, 0.0, 11.4, 11.2, 11.1], "r²SCAN+rVV10": [-0.41, 0.0, 11.3, 11.2, 11.0], "optB88-vdW": [-0.37, 0.0, 11.6, 11.4, 11.2], "RPBE": [-0.29, 0.0, 10.9, 10.8, 10.7], "bonds_at_the_saddle": "O–H 1.03 Å, H–O 1.56 Å", "log10_prefactor": 11.2}, {"step": "OH* → H* + O*", "times": "44", "rev-vdW-DF2": [0.03, 0.86, 5.6, 6.9, 7.8], "r²SCAN+rVV10": [-0.03, 0.95, 4.7, 6.1, 7.2], "optB88-vdW": [0.06, 0.92, 5.0, 6.4, 7.4], "RPBE": [0.17, 0.95, 4.6, 6.1, 7.1], "bonds_at_the_saddle": "O–H 1.44 Å", "log10_prefactor": 14.5}, {"step": "C* + O* → CO*", "times": "9", "rev-vdW-DF2": [-0.24, 1.76, -6.1, -2.8, -0.5], "r²SCAN+rVV10": [-0.05, 1.95, -8.1, -4.5, -2.0], "optB88-vdW": [-0.37, 1.76, -6.1, -2.8, -0.5], "RPBE": [-0.64, 1.67, -5.1, -2.0, 0.2], "bonds_at_the_saddle": "C–O 1.87 Å", "log10_prefactor": 12.6}, {"step": "CO* + O* → CO2*", "times": "9", "rev-vdW-DF2": [0.68, 0.94, 2.1, 3.9, 5.1], "r²SCAN+rVV10": [0.67, 1.07, 0.8, 2.8, 4.1], "optB88-vdW": [0.71, 0.95, 2.0, 3.8, 5.0], "RPBE": [0.76, 0.96, 2.0, 3.7, 5.0], "bonds_at_the_saddle": "O–C 1.75 Å", "log10_prefactor": 12.1}]}]}, "competing_reactions": {"fastest_steps_of_each_reactant_and_ligand": {"Rh(CH2CHCHCH2)(Cp)*": [{"step": "Rh(CH2CHCHCH2)(Cp)* → Rh(cyclo[CCHCHCHCH])(CH2CHCHCH2)* + H*", "values": "as above"}, {"step": "Rh(CH2CHCHCH2)(Cp)* → Rh(CH2CHCHCH)(Cp)* + H*", "rev-vdW-DF2": [-0.36, 0.69, 6.1, 7.3, 8.2], "r²SCAN+rVV10": [-0.4, 0.7, 6.1, 7.3, 8.2], "optB88-vdW": [-0.32, 0.72, 5.8, 7.1, 8.0], "RPBE": [-0.17, 0.61, 7.0, 8.0, 8.8], "bonds_at_the_saddle": "C–H 1.57 Å", "log10_prefactor": 13.4}, {"step": "Rh(CH2CHCHCH2)(Cp)* → Rh(Cp)* + CH2CHCHCH2*", "rev-vdW-DF2": [-0.45, 0.67, 5.8, 7.0, 7.9], "r²SCAN+rVV10": [-0.36, 0.67, 5.7, 7.0, 7.9], "optB88-vdW": [-0.63, 0.65, 6.0, 7.2, 8.1], "RPBE": [-1.22, 0.6, 6.6, 7.7, 8.5], "bonds_at_the_saddle": "Rh–C 3.08 Å", "log10_prefactor": 12.9}, {"step": "Rh(CH2CHCHCH2)(Cp)* → Rh(CH2CHCHCH2)Cp(g)", "rev-vdW-DF2": [3.98, 3.98, -25.3, -17.7, -12.4], "r²SCAN+rVV10": [4.63, 4.63, -32.2, -23.4, -17.3], "optB88-vdW": [3.82, 3.82, -23.6, -16.3, -11.2], "RPBE": [1.25, 1.25, 3.8, 6.3, 8.0], "log10_prefactor": 17.3}], "H2O*": [{"step": "H2O* + O* → 2 OH*", "values": "as above"}, {"step": "H2O* → H2O(g)", "values": "as above"}, {"step": "H2O* → OH* + H*", "rev-vdW-DF2": [-0.31, 0.62, 7.2, 7.9, 8.5], "r²SCAN+rVV10": [-0.44, 0.6, 7.4, 8.2, 8.7], "optB88-vdW": [-0.31, 0.66, 6.7, 7.6, 8.2], "RPBE": [-0.12, 0.86, 4.6, 5.8, 6.7], "bonds_at_the_saddle": "O–H 1.33 Å", "log10_prefactor": 13.4}], "CH2CHCHCH2*": [{"step": "CH2CHCHCH2* → CH2CHCHCH* + H*", "rev-vdW-DF2": [0.01, 0.51, 8.5, 9.3, 9.8], "r²SCAN+rVV10": [-0.07, 0.48, 8.9, 9.5, 10.0], "optB88-vdW": [0.09, 0.6, 7.5, 8.4, 9.1], "RPBE": [0.16, 0.65, 7.1, 8.0, 8.7], "bonds_at_the_saddle": "C–H 1.62 Å", "log10_prefactor": 13.7}, {"step": "CH2CHCHCH2* → CH2CHCHCH2(g)", "rev-vdW-DF2": [2.72, 2.72, -10.7, -5.7, -2.3], "r²SCAN+rVV10": [3.12, 3.12, -15.0, -9.3, -5.3], "optB88-vdW": [2.64, 2.64, -9.8, -5.0, -1.7], "RPBE": [1.38, 1.38, 3.5, 6.0, 7.7], "log10_prefactor": 18.2}], "(Cp)*": [{"step": "(Cp)* → CHCHCHCHCH*", "rev-vdW-DF2": [0.54, 1.02, 2.1, 3.9, 5.2], "r²SCAN+rVV10": [0.43, 1.01, 2.1, 3.9, 5.2], "optB88-vdW": [0.61, 1.06, 1.7, 3.6, 4.9], "RPBE": [0.67, 1.07, 1.6, 3.5, 4.8], "bonds_at_the_saddle": "C–C 2.03 Å", "log10_prefactor": 12.8}, {"step": "(Cp)* → cyclo[CCHCHCHCH]* + H*", "rev-vdW-DF2": [0.83, 1.32, 0.3, 2.5, 4.1], "r²SCAN+rVV10": [0.79, 1.3, 0.5, 2.7, 4.2], "optB88-vdW": [0.85, 1.41, -0.7, 1.7, 3.4], "RPBE": [0.87, 1.39, -0.4, 1.9, 3.6], "bonds_at_the_saddle": "C–H 1.68 Å", "log10_prefactor": 14.1}]}, "the_precursor_alone": {"about": "One dose and purge of the precursor on the clean face at 400 °C, in rev-vdW-DF2's simulation.", "gases_given_off_less_taken_up_per_nm2": {"H2(g)": 6.8, "Rh(CH2CHCHCH2)Cp(g)": -1.7, "CH2CHCHCH2(g)": 0.18, "C2H2(g)": 0.085}, "left_on_each_nm2": {"C*": 8.2, "CCHCHCHC*": 1.2}, "one_of_its_routes": "Rh(CH2CHCHCH2)Cp(g) → Rh(s) + CCHCHCHC* + 4 H2(g) + 4 C*", "steps": [{"step": "Rh(CH2CHCHCH2)Cp(g) → Rh(CH2CHCHCH2)(Cp)*", "values": "as above"}, {"step": "Rh(CH2CHCHCH2)(Cp)* → Rh(cyclo[CCHCHCHCH])(CH2CHCHCH2)* + H*", "values": "as above"}, {"step": "Rh(cyclo[CCHCHCHCH])(CH2CHCHCH2)* → Rh(CH2CHCHCH2)* + cyclo[CCHCHCHCH]*", "values": "as above"}, {"step": "Rh(CH2CHCHCH2)* → Rh(CH2CHCHCH)* + H*", "values": "as above"}, {"step": "cyclo[CCHCHCHCH]* → cyclo[CCCHCHCH]* + H*", "values": "as above"}, {"step": "Rh(CH2CHCHCH)* → Rh* + CH2CHCHCH*", "values": "as above"}, {"step": "cyclo[CCCHCHCH]* → CCHCHCHC*", "values": "as above"}, {"step": "CH2CHCHCH* → CH2CHCCH* + H*", "values": "as above"}, {"step": "CH2CHCCH* → CHCHCCH* + H*", "values": "as above"}, {"step": "CHCHCCH* → CHCCHC* + H*", "values": "as above"}, {"step": "CHCCHC* → CHCCH* + C*", "values": "as above"}, {"step": "CHCCH* → CHC* + CH*", "values": "as above"}, {"step": "CHC* → CH* + C*", "values": "as above"}, {"step": "CH* → C* + H*", "times": "2", "values": "as above"}, {"step": "2 H* → H2*, with no saddle by assumption", "times": "4", "values": "as above"}, {"step": "H2* → H2(g)", "times": "4", "values": "as above"}, {"step": "Rh* → Rh(s)", "values": "as above"}]}, "by_thermodynamics": {"about": "Each reactant's most favourable overall reaction by itself or with the film, whatever its rate, among the calculated solids and this network's gases, by rev-vdW-DF2's free energy at 300 °C.", "Rh(CH2CHCHCH2)Cp": {"reaction": "Rh(CH2CHCHCH2)Cp(g) → Rh(s) + 25/4 C(s) + 11/4 CH4(g)", "electronic energy, and free energy at 200, 300 and 400 °C with each gas at 1 bar, in eV": {"rev-vdW-DF2": [-4.74, -5.7, -5.88, -6.05], "r²SCAN+rVV10": [-4.87, -5.83, -6.01, -6.18], "optB88-vdW": [-4.88, -5.84, -6.02, -6.19], "RPBE": [-3.77, -4.73, -4.91, -5.08]}, "agreement": "The functionals agree on the sign at 300 °C, where they differ by up to 1.11 eV, or 19% of its mean size."}, "H2O": "none"}, "decomposition_in_the_gas": {"method": "Single points in Gaussian bases in our DFT code, on PBE0-D3(BJ) structures, for the single steps that a search with the learned potential OrbMol-v2 found likeliest. Saddles have transition-state theory's rates, and bonds that break without one a ceiling, from rejoining at every collision. The rates are for 10 Pa of the vapour in 100 Pa of N2, and are forward ones alone, so less is lost where the products rejoin. Surfaces, chains and routes of several steps aren't counted, and can be far faster. Against 5 measured rates of silanes' and aluminium alkyls' eliminations at high pressure, the rates were off by a mean factor of 18.1 in ωB97M-V, 19.8 in PBE0-D3(BJ) and 86.0 in r²SCAN-D4. As free-energy barriers, in ωB97M-V, 8 differences between them of over 0.2 eV (0.68 on average) were 29% off, and 100% had the right sign. So ωB97M-V missed our pass mark (tenfold, with differences under 50% off and 85% right in sign). No transition metal's rate was checked, nor the slowing at low pressure. These rates aren't in the simulation.", "Rh(CH2CHCHCH2)Cp": {"fastest_at_400_°C": "Rh(CH2CHCHCH2)Cp → RhCp + CH2CHCHCH2", "doubts": ["Some of these results are doubtful; see the notes after them."], "log10 of a ceiling on the calculated channels' forward rate per second at 200, 300 and 400 °C": {"ωB97M-V": [-13.3, -7.4, -3.3], "PBE0-D3(BJ)": [-15.5, -9.2, -4.9], "r²SCAN-D4": [-17.8, -11.2, -6.5], "ωB97M(2)": [-20.0, -13.0, -8.1], "CCSD(T)": [-18.4, -11.7, -6.9]}, "notes_on_the_results": {"doubts": ["The fastest channel, Rh(CH2CHCHCH2)Cp → RhCp + CH2CHCHCH2, needs a change of spin, so its real rate may be lower by many powers of ten.", "ωB97M-V's energy of Rh(CH2CHCHCH2)Cp → RhCp + CH2CHCHCH2 is 47 kJ/mol below CCSD(T)'s 361 (both electronic), so the main value is unsure."]}}, "H2O": {"fastest_at_400_°C": "H2O → OH + H", "log10 of a ceiling on the calculated channels' forward rate per second at 200, 300 and 400 °C": {"ωB97M-V": [-45.4, -36.0, -29.4], "PBE0-D3(BJ)": [-44.1, -35.0, -28.5], "r²SCAN-D4": [-44.1, -34.9, -28.5], "ωB97M(2)": [-45.7, -36.3, -29.6], "CCSD(T)": [-45.7, -36.3, -29.6]}}}}, "simulated_growth": {"about": "Simulated every 25 °C. Growth is the metal's atoms a nm² in the last cycle, and counts from 0.15. It's unlimited, as in chemical vapour deposition, if it's over 30 or if a dose of the precursor by itself still deposits over a quarter as much after 200 to 1,900 s of it, on the shared steps, which lack any traps or routes that this cycle's add. That deposit may then still be changing, by tenfold or more. What one reactant deposits otherwise is named at about that share, and etching is a net loss of the metal. Such rates assume an endless supply of gas. Self-limited growth needn't be saturated, since the cycle may clear the residues that stop a reactant by itself. A window is where growth is self-limited, the metal's share of the deposit is within 9 at.% of the film's, the precursor doesn't go on depositing with its residues, and no foreign solid is named. One is named only if it's favoured at the end of every dose (in unlimited growth, of the precursor's), among the elements and the incomplete set of compounds, nearly all binary, that were calculated. The face also has to hold over one atom a nm² of each of its foreign elements, even if only in whole ligands, so a solid may be favoured within a window too. Of several, the one that gains most for each of its atoms is named, though another may be more stable. All four functionals put every checked deposition from a halide, a carbonyl or RuO4 too far uphill, by about half of its enthalpy's mean size, so a lack of growth, or etching, may be false even where they agree.", "doubt": "As the precursor lands, a ligand already lets go of much of its hold on the metal, so its binding includes that, and its first barriers aren't those of the whole molecule. Whether a search finds such a form is partly chance, and can make similar precursors' binding differ by over 2 eV. The precursor's carbon has no sink in the model's main runs, so any that stays shuts the face, and limits the growth by assumption. A lack of deposition by the precursor alone, or a window's upper end, is therefore no sign that it's stable. In the other limit, if its carbon can also become graphite with no barrier, which may be too easy, the precursor alone first goes on depositing at 275 °C in rev-vdW-DF2. Only bare C atoms and chains become graphite, so any other fragments can jam the face, and delay that by over 100 K. Near or below the simulated amounts of O*, DFT's layers rebuild the face or react, so their saturation is unsure, and a real face may go on reacting. Whether rev-vdW-DF2 has a window rests on which adsorbates are assumed to crowd each other.", "rev-vdW-DF2": {"outcomes": {"50 to 200 °C": "no growth of Rh, with solid C favoured", "225 to 650 °C": "self-limited growth"}, "°C": [100, 150, 200, 250, 300, 350, 400], "Rh in a cycle": [0, 0.015, 0.038, 1.6, 1.9, 2.0, 2.0], "Rh from the precursor alone, with no sink for its carbon": [0, 0, 0, 0, 0, 0, 0], "Rh from the precursor alone, if its residues can form solids, and its carbon graphite, with no barrier": [0, 0.022, 0.022, 0, 4.9, 4.5, 9.4], "still_changing_in_the_last_cycle": "175 °C", "earlier_cycles_that_did_grow_where_the_last_doesn't,_if_ten_or_more": {"200 °C": 20}, "C left in broken ligands by its first dose": [13, 17, 17, 16, 14, 14, 14], "at_200_°C_where_the_cycles_give_no_growth": {"left_on_each_nm2": {"O*": 7.8, "CCHCHCHC*": 3.3, "C*": 0.15, "CHC*": 0.074}, "most_limiting_step": "C* + O* → CO*, in the dose and purge of H2O. Its barrier on the bare face is 1.76 eV. Made ten times faster both ways, it raises the growth a few cycles later from 0.038 to 0.22, the most of 38 tried that pile up no residue. Over the last 20 of 200 more cycles the mean growth is 0.39 with that haste, and 0.038 without."}}, "r²SCAN+rVV10": {"outcomes": {"50 to 225 °C": "no growth of Rh, with solid C favoured", "250 °C": "no growth of Rh", "275 to 650 °C": "self-limited growth"}, "°C": [100, 150, 200, 250, 300, 350, 400], "Rh in a cycle": [0, 0, 0.027, 0.076, 1.9, 2.0, 2.0], "Rh from the precursor alone, with no sink for its carbon": [0, 0, 0, 0, 0, 0, 0], "Rh from the precursor alone, if its residues can form solids, and its carbon graphite, with no barrier": [0, 0, 0, 0, 0, 3.8, 5.1], "still_changing_in_the_last_cycle": "200 °C", "earlier_cycles_that_did_grow_where_the_last_doesn't,_if_ten_or_more": {"225 °C": 18, "250 °C": 15}, "C left in broken ligands by its first dose": [14, 17, 16, 16, 15, 14, 14], "at_250_°C_where_the_cycles_give_no_growth": {"left_on_each_nm2": {"O*": 7.8, "CCHCHCHC*": 3.3, "C*": 0.33}, "most_limiting_step": "C* + O* → CO*, in the dose and purge of H2O. Its barrier on the bare face is 1.95 eV. Made ten times faster both ways, it raises the growth a few cycles later from 0.076 to 0.38, the most of 33 tried that pile up no residue. Over the last 20 of 200 more cycles the mean growth is 0.4 with that haste, and 0.076 without."}}, "optB88-vdW": {"outcomes": {"50 to 175 °C": "no growth of Rh, with solid C favoured", "200 °C": "self-limited growth, with solid C favoured", "225 to 650 °C": "self-limited growth"}, "°C": [100, 150, 200, 250, 300, 350, 400], "Rh in a cycle": [0, 0, 0.55, 2.3, 2.2, 2.2, 2.1], "Rh from the precursor alone, with no sink for its carbon": [0, 0, 0, 0, 0, 0, 0], "Rh from the precursor alone, if its residues can form solids, and its carbon graphite, with no barrier": [0, 0, 0.72, 3.0, 4.2, 4.9, 14], "C left in broken ligands by its first dose": [7.3, 17, 17, 16, 16, 15, 14], "at_175_°C_where_the_cycles_give_no_growth": {"left_on_each_nm2": {"O*": 7.0, "CHCHCCHC*": 2.4, "CHC*": 0.87, "CCHCHCHC*": 0.46}, "most_limiting_step": "CH* + O* → HCO*, in the dose and purge of H2O. Its barrier on the bare face is 1.17 eV. Made ten times faster both ways, it raises the growth a few cycles later from 0.053 to 0.67, the most of 24 tried that pile up no residue. Over the last 20 of 200 more cycles the mean growth is 0.26 with that haste, and 0.049 without."}}, "RPBE": {"outcomes": {"50 to 250 °C": "no growth of Rh, with solid C favoured", "275 °C": "self-limited growth, with solid C favoured", "300 to 650 °C": "self-limited growth"}, "°C": [100, 150, 200, 250, 300, 350, 400], "Rh in a cycle": [0, 0, 0.01, 0.14, 0.56, 0.94, 1.1], "Rh from the precursor alone, with no sink for its carbon": [0.013, 0, 0, 0, 0, 0, 0], "Rh from the precursor alone, if its residues can form solids, and its carbon graphite, with no barrier": [0.007, 0.0064, 0.4, 1.1, 0.86, 0.62, 0.47], "C left in broken ligands by its first dose": [9.1, 12, 11, 9.7, 7.9, 6.9, 6.8], "at_250_°C_where_the_cycles_give_no_growth": {"left_on_each_nm2": {"C*": 5.9, "O*": 4.6}, "most_limiting_step": "C* + O* → CO*, in the dose and purge of H2O. Its barrier on the bare face is 1.67 eV. Made ten times faster both ways, it raises the growth a few cycles later from 0.14 to 0.44, the most of 44 tried that pile up no residue. Over the last 20 of 200 more cycles the mean growth is 0.44 with that haste, and 0.14 without."}}, "rev-vdW-DF2, if every adsorbate crowds every other": {"50 to 575 °C": "no growth of Rh, with solid C favoured", "600 to 650 °C": "self-limited growth, with solid C favoured"}}, "one_simulated_cycle": {"about": "Cycle 3 of rev-vdW-DF2's simulation at 325 °C, on each nm². Only the largest amounts are given.", "doses": [{"dose": "Rh(CH2CHCHCH2)Cp", "gases_given_off_less_taken_up": {"H2O(g)": 6.0, "Rh(CH2CHCHCH2)Cp(g)": -2.0, "CO(g)": 1.1, "H2(g)": 0.88, "CO2(g)": 0.56, "CH2CHCHCH2(g)": 0.51}, "left_after_its_purge": {"C*": 5.6, "CCHCHCHC*": 1.7, "O*": 0.23, "CHC*": 0.098}}, {"dose": "H2O", "gases_given_off_less_taken_up": {"H2(g)": 39, "H2O(g)": -36, "CO2(g)": 14, "CO(g)": 0.012}, "left_after_its_purge": {"O*": 8.4}}]}, "simulated_window_up_to_400_°C": {"rev-vdW-DF2": "225 to 400 °C", "r²SCAN+rVV10": "275 to 400 °C", "optB88-vdW": "225 to 400 °C", "RPBE": "300 to 400 °C", "agreement": "All have one, and share 300 to 400 °C.", "rev-vdW-DF2, if every adsorbate crowds every other": "none", "what the precursor's own deposition leaves of each window if its carbon can also become graphite with no barrier": {"rev-vdW-DF2": "225 to 250 °C", "r²SCAN+rVV10": "275 to 325 °C", "optB88-vdW": "none", "RPBE": "none"}, "caveat": "Within rev-vdW-DF2's window, a long dose of the precursor by itself favours solid C. It might go on decomposing on that solid, which the model can't show, so a real window may end far lower.", "solids_within_a_cycle": "At 325 °C rev-vdW-DF2 favours solid C after Rh(CH2CHCHCH2)Cp, by 0.74 eV an atom. The model keeps such atoms on top, for another dose to remove, so a real film may be less pure, or that solid.", "self-limited growth, without the window's other conditions": {"rev-vdW-DF2": "225 to 400 °C", "r²SCAN+rVV10": "275 to 400 °C", "optB88-vdW": "200 to 400 °C", "RPBE": "275 to 400 °C"}}}